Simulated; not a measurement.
{"material": "amorphous Ge₂₂Te₄₆Se₃₂", "family": "infrared chalcogenide glasses", "design": {"base": "Te", "second": "Se", "second_percent": 32, "third": "Ge", "third_percent": 22, "fourth": null, "fourth_percent": 0}, "nominal_atomic_percent": {"Ge": 22.0, "Se": 32.0, "Te": 46.0}, "method": "One cell of this glass, which learned potentials quenched from the melt and DFT then relaxed. One cell's values scatter about the glass's. The melts were cooled under a load, which was chosen to bring six trial glasses near their measured densities. So fast a quench leaves more disorder than a real glass has, and the composition may really crystallise or unmix. VASP then calculated the cells in r²SCAN+rVV10 at one k-point, without spin. A cell counts as relaxed if no force is over 0.15 eV/Å. A learned potential proposes how the ions follow a strain or a field, and directions in which it slides are pinned. That can leave one cell's modulus a fifth too high. The moduli are Voigt's averages, an upper bound. Neighbours are counted within 0.4 Å of the sum of their covalent radii but not across four-membered rings, and their means are over the atoms. The mean bond length averages each kind of bond's median. The formation energy is from the elements' crystals and molecules, whose runs had their own cutoff and k-meshes, with no correction. The electrons' responses are plain r²SCAN's. The spectrum is of independent electrons on a finer mesh, with the empty bands raised by HSE06's shift. Tauc's line is fitted where α is 100,000 to 400,000 per cm. The index is at 1550 nm, from that spectrum alone. The index leaves out the defects' absorption, below the Tauc gap or under 0.25 eV in r²SCAN. A nearly gapless cell's index can be a fifth from the others'.", "check_against_measurements": {"summary": "Against measurements on chalcogenide films and glasses, this method's mean error, and its root-mean-square error in a change, were: density 3% low and 4% (32 cases, and 1 with no value); Young's modulus 14% low and 20% (32 cases); index 7% high and 11% (18 cases); dielectric constant κ 4% high and 24% (8 cases, and 2 with no value); Tauc gap 22% low and 29% (27 cases). Over amorphous materials of all sorts, they were 1% high and 2% for 50 bond lengths, and 1% high and 13% for 53 coordination numbers. Between like materials the Tauc gap did no better than predicting no change. There were too few cases to judge dielectric constant κ. No formation energy or thermal conductivity was compared.", "properties": {"density": {"bar": "met", "least_change_taken_as_resolved": "10%"}, "Young's modulus": {"bar": "missed, with an error in a change of 20%, against a bar of 13% and 44% for predicting no change", "least_change_taken_as_resolved": "22%"}, "refractive index": {"bar": "missed, with an error in a change of 11%, against a bar of 3.5% and 22% for predicting no change", "least_change_taken_as_resolved": "13%"}, "mean bond length": {"bar": "missed, with an error in a change of 2.7% among films, against a bar of 2% and 22% for predicting no change", "least_change_taken_as_resolved": "4%"}, "mean coordination number": {"bar": "missed, with an error in a change of 13% (15% among films), against a bar of 10% and 69% for predicting no change", "least_change_taken_as_resolved": "17%"}}, "failed": {"Tauc gap, between like materials": "an error in a change of 29%, against a bar of 9% and 24% for predicting no change"}}, "atoms_in_the_cell": {"Ge": 22, "Se": 32, "Te": 46}, "density_g_per_cm3": 5.034, "youngs_modulus_gpa": 21.466, "mean_coordination": 2.5, "mean_bond_length_angstrom": 2.564, "formation_energy_ev_per_atom": -0.046, "refractive_index": 3.594, "tauc_gap_ev": 0.736, "bulk_modulus_gpa": 15.515, "shear_modulus_gpa": 8.455, "hse06_gap_between_levels_at_gamma_ev": 1.123, "failures": ["It gave no response to a field. The electrons didn't reach self-consistency."], "structure_from_the_learned_potential": {"cubic_cell_side_angstrom": 14.867, "positions_angstrom": {"Ge": [[14.357, 14.197, 4.514], [9.327, 7.021, 1.965], [3.144, 14.508, 7.811], [11.312, 8.276, 5.374], [1.712, 11.658, 6.09], [0.428, 2.261, 13.763], [10.945, 14.053, 3.8], [12.827, 0.55, 12.956], [3.243, 12.256, 10.546], [4.268, 9.646, 7.93], [0.268, 9.374, 11.395], [4.739, 0.816, 10.786], [12.912, 8.906, 8.555], [10.244, 14.666, 7.616], [9.765, 14.142, 13.898], [12.615, 8.466, 1.919], [3.851, 6.024, 7.102], [3.051, 3.149, 8.155], [0.399, 14.199, 0.691], [2.548, 12.624, 2.786], [7.359, 4.276, 0.501], [13.77, 5.991, 10.56]], "Se": [[5.126, 11.4, 9.326], [11.124, 9.8, 7.238], [1.645, 10.735, 3.918], [1.536, 14.733, 3.442], [0.944, 7.268, 10.467], [14.481, 1.493, 11.591], [0.694, 6.277, 3.604], [2.204, 10.657, 12.043], [11.392, 12.536, 14.77], [3.745, 12.878, 6.209], [10.546, 5.073, 1.71], [11.897, 7.416, 10.156], [12.631, 9.639, 3.986], [8.666, 13.672, 9.127], [5.053, 3.953, 7.167], [14.617, 12.925, 6.533], [7.869, 13.202, 12.857], [4.282, 13.715, 12.103], [1.651, 13.539, 9.38], [10.654, 0.474, 12.048], [1.702, 5.028, 7.638], [14.248, 8.474, 13.437], [7.971, 3.603, 2.774], [2.106, 0.823, 14.459], [1.858, 9.964, 7.783], [5.307, 0.289, 8.531], [12.99, 13.141, 2.922], [10.916, 13.08, 5.984], [10.45, 8.838, 0.959], [2.092, 12.262, 0.542], [13.742, 10.681, 9.929], [2.04, 1.457, 6.809]], "Te": [[5.529, 14.02, 0.741], [11.318, 3.025, 9.202], [5.442, 9.581, 5.6], [5.087, 13.197, 3.269], [7.027, 6.895, 0.761], [7.556, 3.408, 10.012], [10.326, 12.02, 10.158], [13.865, 4.073, 8.721], [13.495, 12.92, 13.315], [8.759, 1.844, 6.935], [12.441, 6.045, 6.297], [9.039, 13.066, 2.303], [10.058, 5.97, 8.023], [9.869, 5.877, 12.757], [7.229, 0.367, 5.074], [4.967, 3.377, 14.829], [8.821, 7.587, 4.63], [13.192, 5.898, 2.225], [13.2, 5.084, 12.931], [7.683, 5.988, 11.029], [4.379, 7.094, 13.382], [13.112, 1.854, 0.317], [9.093, 4.878, 5.62], [5.911, 2.471, 3.817], [13.518, 1.726, 5.203], [8.568, 10.655, 3.836], [9.302, 3.348, 13.806], [2.973, 2.744, 10.722], [4.62, 7.404, 9.192], [11.257, 1.759, 3.603], [3.62, 7.292, 4.893], [9.096, 0.905, 0.947], [8.081, 9.127, 12.475], [3.238, 8.617, 0.534], [6.873, 1.672, 12.042], [4.222, 4.961, 2.233], [5.32, 9.295, 12.028], [14.595, 7.772, 6.88], [5.364, 9.688, 1.847], [7.634, 11.47, 6.272], [0.986, 4.777, 13.661], [12.4, 0.443, 8.932], [6.746, 11.672, 14.743], [8.94, 9.677, 9.882], [14.386, 9.955, 0.693], [1.773, 4.037, 3.194]]}}, "structure_relaxed_by_dft": {"cubic_cell_side_angstrom": 14.883, "positions_angstrom": {"Ge": [[14.504, 14.385, 4.481], [9.5, 7.128, 1.757], [3.058, 14.564, 8.041], [11.267, 8.531, 5.24], [1.754, 11.853, 6.134], [0.287, 2.382, 13.831], [10.991, 14.189, 3.83], [12.777, 0.509, 12.928], [2.98, 12.307, 10.74], [4.158, 9.8, 8.138], [0.078, 9.379, 11.433], [4.547, 0.762, 11.177], [12.852, 8.984, 8.481], [10.229, 14.7, 7.642], [9.862, 13.766, 13.809], [12.532, 8.988, 1.835], [3.984, 6.083, 7.331], [3.109, 3.217, 8.468], [0.615, 14.373, 0.78], [2.752, 12.729, 2.804], [7.48, 4.128, 0.343], [13.731, 6.021, 10.461]], "Se": [[4.951, 11.529, 9.6], [11.048, 9.906, 7.213], [1.691, 10.911, 3.969], [1.73, 14.836, 3.472], [0.867, 7.341, 10.442], [14.497, 1.506, 11.659], [1.529, 6.006, 4.064], [1.951, 10.669, 12.193], [11.616, 12.265, 14.587], [3.763, 13.094, 6.323], [11.064, 5.323, 1.742], [11.847, 7.434, 10.02], [12.371, 10.142, 3.916], [8.586, 13.709, 9.117], [5.21, 3.997, 7.638], [14.66, 13.128, 6.525], [7.974, 12.548, 13.192], [3.936, 13.677, 12.412], [1.452, 13.596, 9.506], [10.647, 0.154, 11.943], [1.824, 5.101, 7.817], [14.149, 8.504, 13.538], [8.144, 3.452, 2.565], [2.145, 1.197, 14.615], [1.789, 10.117, 7.812], [5.173, 0.303, 8.926], [13.083, 13.393, 2.894], [10.74, 13.082, 5.985], [10.462, 9.003, 0.666], [2.29, 12.465, 0.542], [13.61, 10.718, 9.956], [2.088, 1.588, 7.059]], "Te": [[6.232, 13.269, 0.607], [11.512, 2.897, 9.401], [5.392, 9.818, 5.851], [5.228, 13.241, 3.245], [7.22, 6.766, 0.463], [7.923, 2.293, 9.944], [10.058, 11.895, 10.182], [13.906, 4.129, 8.628], [13.716, 13.003, 13.299], [9.06, 2.098, 6.999], [12.395, 6.226, 5.998], [8.872, 13.412, 2.409], [10.099, 5.947, 7.756], [9.62, 5.594, 12.058], [7.119, 0.819, 5.37], [5.149, 3.184, 14.566], [8.809, 7.794, 4.366], [13.273, 6.512, 2.304], [13.036, 5.169, 12.824], [7.62, 5.035, 10.131], [4.346, 7.009, 13.501], [12.973, 1.814, 0.29], [9.345, 5.03, 5.251], [5.989, 2.947, 3.953], [13.756, 1.927, 5.18], [8.14, 10.722, 3.672], [9.477, 3.377, 13.671], [2.906, 2.807, 11.036], [4.599, 7.574, 9.42], [11.317, 1.913, 3.883], [3.734, 7.091, 4.905], [9.425, 0.738, 0.7], [7.767, 8.712, 12.028], [2.777, 8.469, 0.362], [6.719, 1.436, 12.459], [4.391, 4.935, 1.886], [5.029, 9.345, 12.06], [14.539, 7.905, 6.798], [4.726, 9.469, 2.067], [7.689, 11.428, 6.296], [0.721, 4.928, 13.767], [12.483, 0.355, 8.818], [6.592, 10.502, 0.316], [8.657, 9.588, 9.596], [14.547, 10.145, 0.631], [2.193, 3.721, 3.098]]}}, "run_times": ["melt and quench on a learned NEP in LAMMPS, and an anneal on PET-MAD-S 1.6, 6 runs (100 atoms): 1,061 to 1,661 s each on 4 vCPUs (AMD EPYC).", "r²SCAN+rVV10 relaxation in VASP, 6 runs (100 atoms): 505 to 2,236 s each on 16 vCPUs (AMD EPYC, Intel Xeon).", "r²SCAN response to a field in VASP, with no result, 2 runs: 61 to 9,209 s each on 16 vCPUs (AMD EPYC, Intel Xeon).", "r²SCAN+rVV10 elastic constants in VASP, 6 runs (100 atoms): 648 to 1,167 s each on 16 vCPUs (AMD EPYC, Intel Xeon).", "HSE06 levels in VASP, 4 runs (100 atoms): 166 to 250 s each on 16 vCPUs (AMD EPYC, Intel Xeon).", "r²SCAN optical spectrum in VASP, 4 runs (100 atoms): 793 to 1,062 s each on 16 vCPUs (AMD EPYC).", "r²SCAN response to a field in VASP, 2 runs (100 atoms): 3,186 to 4,561 s each on 16 vCPUs (AMD EPYC).", "r²SCAN+rVV10 force constants in VASP, 2 runs (100 atoms): 629 to 906 s each on 16 vCPUs (AMD EPYC, Intel Xeon)."]}